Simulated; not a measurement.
{"formula": "TiV3O9", "space_group": "Cc", "property": "a calculation that gave no result", "of": {"calculation": "the phonons' Boltzmann equation", "settings": {"functional": "r2SCAN+U", "temperature": 300, "grain": 100}}, "method": {"name": "the phonons' Boltzmann equation, for the crystal as relaxed in r²SCAN+U (U = 1.4 eV on Ti and 1 eV on V)", "program": "dft"}, "notes": ["The remaining notes are on the crystal's structure and ground state.", "r²SCAN+U can choose the wrong magnetic order, or give one to a crystal that really has none.", "A U can give moments to a compound with one d electron that really has none, as it does the metal SrVO₃, and VO₂, whose ions really pair."], "caution": "The crystal's structure or ground state is in some doubt; see the notes after the results.", "structure": {"cell": {"a": 14.106, "b": 6.979, "c": 10.124, "beta": 126.38}, "sites": [["Ti", "4a", 0, 0.2448, 0], ["V", "4a", 0.122, 0.4045, 0.813], ["V", "4a", 0.2529, 0.0284, 0.7527], ["V", "4a", 0.3684, 0.3984, 0.6767], ["O", "4a", 0.016, 0.355, 0.8392], ["O", "4a", 0.0832, 0.4531, 0.1502], ["O", "4a", 0.1428, 0.1008, 0.0914], ["O", "4a", 0.1919, 0.1824, 0.8141], ["O", "4a", 0.2449, 0.4921, 0.5018], ["O", "4a", 0.3278, 0.1636, 0.6968], ["O", "4a", 0.3495, 0.1224, 0.4046], ["O", "4a", 0.4087, 0.4691, 0.3404], ["O", "4a", 0.4776, 0.381, 0.6549]], "relaxed_in": "r²SCAN+U (U = 1.4 eV on Ti and 1 eV on V)", "starting_structure": "a calculated one from the Alexandria database"}, "ground_state": {"method": "r²SCAN+U", "program": "dft", "energy_above_hull_meV_per_atom": 46, "magnetic_order": "ferromagnetic", "kind_of_order_is_decided_in_this_method": false}, "notes_on_the_results": {"notes": ["The conductivity isn't settled, since in 17 of the 71 pairs of displaced supercells the electrons settled with other magnetic moments than the crystal's at rest.", "The remaining notes are on the crystal's structure and ground state.", "The magnetic order is undecided, since the lowest states are too close to rank with confidence."]}, "run_times": {"this_calculation": ["Drawing of randomly displaced supercells: 6 s on 4 vCPUs (Intel Xeon).", "r²SCAN+U single point, 101 runs (spin-polarised): from 71 s (78 atoms, 12 k-points) to 26 min (130 atoms, 18 k-points) on 16 vCPUs, summing to 6.5 h.", "r²SCAN+U single point, 37 runs (spin-polarised): from 7 s (78 atoms, 18 k-points) to 27 s (130 atoms, 12 k-points) on one H100 GPU, summing to 6.1 min.", "r²SCAN+U single point, 8 runs (spin-polarised): from 2.1 min (78 atoms, 12 k-points) to 8.8 min (104 atoms, 2×2×2 k-mesh) on 4 vCPUs, summing to 42 min.", "Together these used 107 vCPU-hours and 6.1 min of an H100."]}}